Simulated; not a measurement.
{"formula": "CuBr", "space_group": "F-43m", "property": "the elastic constants, and the bulk, shear and Young's moduli, in a hybrid", "method": {"name": "small strains in a hybrid, starting from the crystal as relaxed in r²SCAN0", "program": "dft", "run_in": "r²SCAN0", "as_run": ["The DFT code strained the relaxed crystal in r²SCAN0. Its stresses are corrected for a coarse k-mesh by runs of r²SCAN."], "in_general": "The crystal is strained slightly along each independent direction, in the hybrid that relaxed it and its own magnetic order. Each cell's atoms are relaxed on a coarse k-mesh, and r²SCAN's change of stress on a fine one corrects for that, except in a magnetic or correlated insulator, or where a strain nearly closes r²SCAN's gap. The moduli are Hill's means at 0 K. The DFT code relaxes the crystal and each strained cell's atoms, and gives the stresses. Our own scripts combine them and fit the constants."}, "notes": ["The DFT code strained the relaxed crystal in r²SCAN0. Its stresses are corrected for a coarse k-mesh by runs of r²SCAN."], "values": {"bulk_modulus_in_GPa": 45, "shear_modulus_in_GPa": 11, "Young's_modulus_in_GPa": 31}, "structure": {"cell": {"a": 5.692}, "sites": [["Cu", "4a", 0, 0, 0], ["Br", "4c", 0.25, 0.25, 0.25]], "relaxed_in": "r²SCAN0", "starting_structure": "a measured one from the Crystallography Open Database"}, "notes_on_the_results": {"notes": ["Elastic constants in GPa (atoms relaxed under strains of about 1%): C₁₁ = 53.5, C₁₂ = 41.3, C₄₄ = 16.5.", "A polycrystal, by Hill's mean: bulk modulus 45.4 GPa, shear modulus 11.1 GPa, Young's modulus 30.8 GPa, Poisson's ratio 0.39.", "Held at the hybrid's lattice and not its own, and with its atoms relaxed, r²SCAN gives a bulk modulus of 44.9 GPa and a shear modulus of 12.0 GPa."]}, "run_times": {"this_calculation": ["r²SCAN relaxation in a fixed cell for the elastic constants, 3 runs (2 atoms, 10×10×10 k-mesh): from 2 s (1 step) to 13 s (3 steps) on 4 vCPUs (AMD EPYC), summing to 27 s.", "r²SCAN0 relaxation in a fixed cell for the elastic constants, 2 runs (2 atoms, 6×6×6 k-mesh, 1 step): 14 to 20 s each on 16 vCPUs (AMD EPYC).", "r²SCAN single point for the elastic constants, 4 runs (2 atoms): from 1 s (6×6×6 k-mesh) to 13 s (10×10×10 k-mesh) on 4 vCPUs, summing to 18 s.", "Together these used 12 vCPU-minutes."]}}